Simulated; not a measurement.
{"formula": "Rb2CaNpO6", "space_group": "Fm-3m", "property": "band gap", "method": {"name": "HSE06, without phonons or spin–orbit coupling", "program": "The DFT code, with its own PAW data", "known_error": "We have no test on such magnets, and in our tests on 44 magnetic insulators of 3d metals HSE06 missed the measured gap by 0.7 eV on average."}, "notes": ["Spin–orbit coupling, which is left out, may narrow this gap, as it does those of UO₃'s forms by 0.4 to 1.0 eV (Wei et al., 2025).", "Without it, HSE06's gaps for four of those are 0.3 to 1.3 eV wider than the measured ones.", "HSE06 with spin–orbit coupling isn't set up here for magnets.", "The remaining notes are on the crystal's structure and ground state.", "Without a U, r²SCAN can turn an insulating oxide or halide with moments into a metal.", "r²SCAN can give a metal moments that are too large, or that the real one lacks, and can choose the wrong order."], "caution": "The crystal's structure or ground state is in some doubt; see the notes after the results.", "structure": {"cell": {"a": 8.666}, "sites": [["Rb", "8c", 0.25, 0.25, 0.25], ["Ca", "4a", 0, 0, 0], ["Np", "4b", 0.5, 0.5, 0.5], ["O", "24e", 0.2703, 0, 0]], "relaxed_in": "r²SCAN", "starting_structure": "a calculated one from the Alexandria database"}, "values": {"band_gap_eV": 0.43, "gap_type": null, "least_direct_gap_eV": null, "band_gap_with_spin_orbit_eV": null, "sizes_of_the_largest_moments_within_atomic_spheres_μB": {"O": 0.32}}, "ground_state": {"method": "r²SCAN", "program": "dft", "energy_above_hull_meV_per_atom": 90, "band_gap_eV": 0.0, "band_gap_with_spin_orbit_eV": 0.0, "magnetic_order": "ferromagnetic", "kind_of_order_is_decided_in_this_method": false}, "notes_on_the_results": {"notes": ["By itself the majority spin has a gap of 3.28 eV, and the minority spin one of 0.43.", "The band edges were sought over the whole zone, but the least direct gap wasn't.", "HSE06's state is the lowest that the DFT code found in a search among other orbitals, spin states and valences, in the ground state's cell and magnetic order.", "It lies 18 meV per atom below the state that HSE06 reaches without a search, which has no gap.", "Atoms of O whose moments are alike in size in r²SCAN, at about 0.16 μB, have from 0.10 to 0.32 μB in it.", "Its electrons have less symmetry than the structure, which wasn't relaxed in that state.", "A distortion would probably widen the gap.", "The search can miss a lower state, and doesn't try orders of the charges or orbitals that need a larger cell.", "The gap is from a k-mesh of 125 points, and changes by under 1% on one of 343.", "The remaining notes are on the crystal's structure and ground state.", "The magnetic order is undecided, since a rougher run with opposed spins, which are slight within the atomic spheres, ended near or below parallel spins and wasn't followed up.", "Spin–orbit coupling takes the ground state's largest spin moment from 0.16 to 0.10 μB."]}, "run_times": {"this_property": ["HSE06 single point (10 atoms, 5×5×5 k-mesh, spin-polarised): 35 s on 16 vCPUs (Intel Xeon).", "HSE06 search for a lower state of the electrons (10 atoms, 5×5×5 k-mesh, spin-polarised): 44 min on 16 vCPUs (Intel Xeon).", "HSE06 single point with a search for the band edges (10 atoms, 5×5×5 k-mesh, spin-polarised): 2.6 min on 16 vCPUs (Intel Xeon).", "HSE06 single point with a search for the band edges, on a denser k-mesh (10 atoms, 7×7×7 k-mesh, spin-polarised): 7.6 min on 16 vCPUs (Intel Xeon).", "Together these used 15 vCPU-hours."]}}